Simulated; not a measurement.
{"formula": "Ag2AuGa2", "space_group": "C2/c", "property": "plasma frequency and Fermi velocity", "method": {"name": "r²SCAN", "program": "The DFT code and BoltzTraP2 26.3.1", "known_error": "In our tests on 28 metals, its plasma frequencies missed the measured ones by 13% in the median and were mostly too high, most of all in the magnets Fe and FeSn, at 1.7 and 2.6 times the measured."}, "notes": ["BoltzTraP2 interpolated the bands from 7159 irreducible k-points. The sums over the Fermi surface are at 300 K, without spin–orbit coupling. The plasma frequency is Drude's, unscreened. All electrons are taken to have one mean free path λ, which isn't calculated. Correlations that make electrons heavier are left out."], "values": {"plasma_frequency_eV": 5.62, "rms_fermi_velocity_1e5_m_per_s": 9.22, "resistivity_times_mean_free_path_1e-16_ohm_m2": 15.2, "lowest_plasma_frequency_eV": 4.71, "highest_plasma_frequency_eV": 6.68, "resistivity_times_mean_free_path_along_best_axis_1e-16_ohm_m2": 11.3, "resistivity_times_mean_free_path_along_worst_axis_1e-16_ohm_m2": 20.8}, "structure": {"cell": {"a": 8.291, "b": 6.75, "c": 7.229, "beta": 119.6}, "sites": [["Ag", "8f", 0.152, 0.0466, 0.4608], ["Au", "4e", 0, 0.666, 0.25], ["Ga", "8f", 0.121, 0.3215, 0.1544]], "relaxed_in": "r²SCAN", "starting_structure": "a calculated one from the Alexandria database"}, "ground_state": {"method": "r²SCAN", "program": "dft", "energy_above_hull_meV_per_atom": 110, "magnetic_order": "none"}, "notes_on_the_results": {"notes": ["The plasma frequency is 6.68 eV at 18° from c, 5.29 along b and 4.71 at 18° from the normal to the bc plane, with a root mean square of 5.62. On their own k-mesh, these sums have 0.25 states per eV and atom at the Fermi level.", "The resistivity times λ is 11.3 × 10⁻¹⁶ Ω m² at 18° from c, 16.5 along b and 20.8 at 18° from the normal to the bc plane, with a harmonic mean of 15.2."]}, "run_times": {"this_property": ["r²SCAN single point with band energies, 17 runs (10 atoms, 240 k-points): from 11 s (bands at 320 k-points) to 71 s (bands at 1,023 k-points) on 16 vCPUs, summing to 6.9 min.", "BoltzTraP2, band interpolation and Boltzmann transport, 4 runs (10 atoms): from 11 s (5 bands, 128 irreducible k-points) to 42 s (6 bands, 2,414 irreducible k-points) on 4 vCPUs (AMD EPYC), summing to 84 s.", "BoltzTraP2, band interpolation and Boltzmann transport (10 atoms, 6 bands, 7,159 irreducible k-points): 2.4 min on 32 vCPUs (Intel Xeon).", "Together these used 3.2 vCPU-hours."]}}